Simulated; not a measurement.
{"formula": "C16H15CdClN2O2S", "space_group": "P-1", "property": "refractive index and optical absorption", "method": {"name": "r²SCAN+rVV10 by independent particles, moved to HSE06's gap, without excitons, local fields, phonons or spin–orbit coupling", "program": "dft", "known_error": "In our tests on 54 crystals with direct gaps over 1.2 eV, it missed the refractive index measured below the gap by 3% on average, while Abbe numbers were about a quarter too high, and absorption near the edge was often only half the measured."}, "notes": ["Local fields would lower the index and the absorption most for light polarised perpendicular to its chains.", "The onsets share the error of HSE06's gap. In our tests on 150 semiconductors to which it gave 1 to 4 eV, HSE06 missed the measured gap by 0.3 eV on average, and was up to about 1 eV too narrow in ionic ones.", "Coordinates of k are in the reciprocal axes of the conventional cell.", "The remaining notes are on the crystal's structure and ground state.", "The gap in r²SCAN+rVV10 is typically 20 to 30% too narrow, by our tests."], "structure": {"cell": {"a": 9.041, "b": 9.139, "c": 10.596, "alpha": 72.44, "beta": 78.63, "gamma": 83.79}, "sites": [["N", "2i", 0.143, 0.1251, 0.4588], ["N", "2i", 0.2141, 0.0309, 0.0307], ["H", "2i", 0.0141, 0.7173, 0.3321], ["H", "2i", 0.0375, 0.2197, 0.1371], ["H", "2i", 0.1351, 0.5784, -0.0282], ["H", "2i", 0.1786, 0.3979, 0.2128], ["H", "2i", 0.1634, 0.0827, 0.774], ["H", "2i", 0.1736, 0.4927, 0.3365], ["H", "2i", 0.2176, 0.0239, 0.1292], ["H", "2i", 0.3108, 0.5358, 0.188], ["H", "2i", 0.2666, 0.3158, 0.5892], ["H", "2i", 0.3154, 0.9308, 0.8824], ["H", "2i", 0.3795, 0.4787, 0.5145], ["H", "2i", 0.3177, 0.4581, 0.7321], ["H", "2i", 0.3297, 0.4591, 0.9625], ["H", "2i", 0.3964, 0.3284, 0.4361], ["H", "2i", 0.4999, 0.2725, 0.0953], ["Cd", "2i", 0.3243, 0.9387, 0.4573], ["C", "2i", -0.0018, 0.27, 0.7706], ["C", "2i", 0.027, 0.1921, 0.4416], ["C", "2i", 0.0269, 0.2343, 0.0336], ["C", "2i", 0.0714, 0.6524, 0.0284], ["C", "2i", 0.0871, 0.6312, 0.1615], ["C", "2i", 0.0983, 0.1563, 0.8306], ["C", "2i", 0.1138, 0.1395, 0.9627], ["C", "2i", 0.1929, 0.5079, 0.2285], ["C", "2i", 0.3097, 0.9323, 0.9852], ["C", "2i", 0.3761, 0.3551, 0.5315], ["C", "2i", 0.3965, 0.3784, 0.7872], ["C", "2i", 0.4014, 0.3777, 0.9194], ["C", "2i", 0.4064, 0.829, 0.0644], ["C", "2i", 0.4053, 0.8278, 0.2001], ["C", "2i", 0.4901, 0.2786, 0.7287], ["C", "2i", 0.4965, 0.2752, 0.993], ["O", "2i", 0.3142, 0.9189, 0.2552], ["O", "2i", 0.4949, 0.2731, 0.6006], ["S", "2i", 0.1311, 0.7088, 0.5833], ["Cl", "2i", 0.44, 0.8855, 0.6659]], "relaxed_in": "r²SCAN+rVV10", "starting_structure": "a measured one from the Crystallography Open Database"}, "values": {"refractive_index_at_long_wavelengths": 1.89, "electronic_permittivity": 3.56, "refractive_index_at_589_nm": 2.03, "refractive_index_at_589_nm_by_polarisation": {"at 43° from b": 1.64, "at 21° from c": 1.94, "at 43° from a": 2.43}, "birefringence_at_long_wavelengths": 0.58, "birefringence_at_589_nm": 0.79, "abbe_number": null, "onset_of_direct_absorption_at_1_per_μm_eV": 2.69, "onset_above_band_gap_eV": 0.08, "onset_of_direct_absorption_at_10_per_μm_eV": 2.81, "direct_absorption_at_589_nm_per_μm": 0, "efficiency_of_an_ideal_solar_cell_0.5_μm_thick_by_direct_absorption_percent": 8.5}, "ground_state": {"method": "r²SCAN+rVV10", "program": "dft", "energy_above_hull_meV_per_atom": 221, "magnetic_order": "none"}, "notes_on_the_results": {"notes": ["Every transition is moved up by 0.68 eV, which makes the least direct gap 2.69 eV, as in HSE06. The band gap in HSE06 is 2.60 eV, and without phonons nothing is absorbed between the two.", "The transition across r²SCAN+rVV10's least direct gap, at a point near k = (−0.13, 0.08, 0.49), is weak: its Kane energy 2|p|²/m is 0.08 eV, as a mean over polarisations. The first transition at that point whose mean Kane energy is 1 eV or more lies 0.61 eV higher.", "Some polarisation reaches 1 per μm at 2.69 eV, and each has done so by 3.91 eV. But they don't all reach it at once until 4.61 eV.", "Up to 10 eV, the mean ε₂, smoothed by 0.1 eV, has 6 peaks, of which the lowest in energy and the most prominent are 2.8 at 2.9 eV, 3.4 at 3.3 eV, 2.3 at 3.8 eV and 4.7 at 6.4 eV.", "The mean index rises by 0.2394 from 656 to 486 nm, for an Abbe number of 4.3, which doesn't count, since the crystal absorbs at or near those wavelengths.", "Sunlight (AM1.5G) offers 5.0 mA/cm² above the band gap of 2.60 eV, of which a film 500 nm thick on a mirror, with no reflection at its front, absorbs 4.0 by direct transitions. With only the radiative loss of a perfect absorber with that gap, a film's efficiency would be 8.5%.", "The remaining notes are on the crystal's structure and ground state.", "Its volume ends 6% smaller and its cell's b ends 6% shorter than in the measured structure from which it began. The calculation leaves out thermal and zero-point expansion."]}, "run_times": {"this_property": ["HSE06 single point with band energies (76 atoms, 12 k-points, bands at 7 k-points): 55 s on 32 vCPUs (AMD EPYC).", "r²SCAN+rVV10 single point with independent-particle optics (76 atoms, 3×3×3 k-mesh, 326 bands, k·p interpolation between the k-points): 73 s on 16 vCPUs (AMD EPYC).", "r²SCAN+rVV10 single point with independent-particle optics (76 atoms, 3×3×3 k-mesh, 1 k-point for the optics, 100 empty bands): 56 s on 16 vCPUs (AMD EPYC).", "Together these used 64 vCPU-minutes."]}}